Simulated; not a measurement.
{"formula": "Y6IrTe2", "space_group": "P-62m", "property": "plasma frequency and Fermi velocity", "method": {"name": "r²SCAN+rVV10", "program": "The DFT code and BoltzTraP2 26.3.1", "known_error": "In our tests on 28 metals, its plasma frequencies missed the measured ones by 13% in the median and were mostly too high, most of all in the magnets Fe and FeSn, at 1.7 and 2.6 times the measured."}, "notes": ["BoltzTraP2 interpolated the bands from 510 irreducible k-points. The sums over the Fermi surface are at 300 K, without spin–orbit coupling. The plasma frequency is Drude's, unscreened. All electrons are taken to have one mean free path λ, which isn't calculated. Correlations that make electrons heavier are left out.", "These are the figures of the magnetic order that is given, and can change much with that order."], "caution": "The crystal's structure or ground state is in some doubt; see the notes after the results.", "structure": {"cell": {"a": 8.301, "c": 4.023}, "sites": [["Y", "3f", 0.3958, 0, 0], ["Y", "3g", 0.7594, 0, 0.5], ["Ir", "1a", 0, 0, 0], ["Te", "2d", "1/3", "2/3", 0.5]], "relaxed_in": "r²SCAN+rVV10", "starting_structure": "a calculated one from the Alexandria database"}, "values": {"plasma_frequency_eV": 1.8, "rms_fermi_velocity_1e5_m_per_s": 2.12, "resistivity_times_mean_free_path_1e-16_ohm_m2": 35.6, "lowest_plasma_frequency_eV": 1.38, "highest_plasma_frequency_eV": 2.44, "resistivity_times_mean_free_path_along_best_axis_1e-16_ohm_m2": 20.5, "resistivity_times_mean_free_path_along_worst_axis_1e-16_ohm_m2": 56.2}, "ground_state": {"method": "r²SCAN+rVV10", "program": "dft", "energy_above_hull_meV_per_atom": 22, "magnetic_order": "ferromagnetic", "kind_of_order_is_decided_in_this_method": false}, "notes_on_the_results": {"notes": ["The plasma frequency is 1.38 eV in the ab plane and 2.44 along c, with a root mean square of 1.80.", "The resistivity times λ is 56.2 × 10⁻¹⁶ Ω m² in the ab plane and 20.5 along c, with a harmonic mean of 35.6.", "The mean plasma frequency is 1.35 eV for the majority spin and 1.19 eV for the minority spin, which add in squares. In these sums the two spins have 0.43 and 0.31 states per eV and atom, with root-mean-square velocities of 2.08 and 2.16 × 10⁵ m/s. With one relaxation time, the current's spin polarisation is 13%, in favour of the majority spin.", "The remaining notes are on the crystal's structure and ground state.", "Another structure of this formula, one built by analogy with a form of Y₆RhTe₂, in space group Pnma, lies 19 meV per atom below the crystal.", "The magnetic order is undecided, since the lowest states are too close to rank with confidence. DFT often gives a metal weak moments that the real one lacks, so this one's may not be real."]}, "run_times": {"this_property": ["r²SCAN+rVV10 single point with band energies, 7 runs (9 atoms, 432 k-points, spin-polarised): from 36 s (bands at 49 k-points) to 82 s (bands at 510 k-points) on 16 vCPUs (AMD EPYC), summing to 6.8 min.", "BoltzTraP2, band interpolation and Boltzmann transport, 4 runs (9 atoms, 14 bands): from 6 s (49 irreducible k-points) to 12 s (510 irreducible k-points) on 4 vCPUs (AMD EPYC), summing to 31 s.", "Together these used 1.8 vCPU-hours."]}}